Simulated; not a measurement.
{"material": "amorphous Si₉₄B₆ oxynitride with 82% N", "family": "silicate glasses and oxynitrides", "design": {"base": "Si", "second": "B", "second_percent": 6, "third": null, "third_percent": 0, "fourth": null, "fourth_percent": 0, "nitrogen": 82}, "nominal_atomic_percent": {"B": 2.5, "N": 47.79, "O": 10.49, "Si": 39.21}, "method": "One cell of this glass, which learned potentials quenched from the melt and DFT then relaxed. One cell's values scatter about the glass's. Springs kept the hot anions from pairing. So fast a quench leaves more disorder than a real glass has, and the composition may really crystallise or unmix. VASP then calculated the cells in r²SCAN+rVV10 at one k-point, without spin. A cell counts as relaxed if no force is over 0.15 eV/Å. A learned potential proposes how the ions follow a strain or a field, and directions in which it slides are pinned. That can leave one cell's modulus a fifth too high. The moduli are Voigt's averages, an upper bound. Neighbours are counted within 1.32 times the cation's usual distance to its three nearest anions, and their means are over the cations. The mean bond length averages each kind of bond's median. The formation energy is from the elements' crystals and molecules, whose runs had their own cutoff and k-meshes, with no correction. The electrons' responses are plain r²SCAN's. The spectrum is of independent electrons on a finer mesh, with the empty bands raised by HSE06's shift. Tauc's line is fitted where α is 30,000 to 200,000 per cm, and no gap is given where it ends well below the cells' lowest transitions. The index is at 633 nm, from ε∞ in a finite field, with that spectrum's dispersion.", "check_against_measurements": {"summary": "Against measurements on dense films and bulk glasses of oxides and oxynitrides, this method's mean error, and its root-mean-square error in a change, were: density 1% low and 5% (45 cases); Young's modulus 18% low and 21% (29 cases); index 1% high and 3% (34 cases); dielectric constant κ 3% low and 37% (76 cases); Tauc gap 13% low and 23% (31 cases, and 1 with no value). Over amorphous materials of all sorts, they were 1% high and 2% for 50 bond lengths, and 1% high and 13% for 53 coordination numbers. No formation energy or thermal conductivity was compared.", "properties": {"density": {"bar": "met", "least_change_taken_as_resolved": "12%"}, "Young's modulus": {"bar": "missed, with an error in a change of 21% (23% among films), against a bar of 11% and 64% for predicting no change", "least_change_taken_as_resolved": "26%"}, "refractive index": {"bar": "missed, with an error in a change of 4.1% among films, against a bar of 3.5% and 19% for predicting no change", "least_change_taken_as_resolved": "7%"}, "dielectric constant κ": {"bar": "missed, with an error in a change of 37% (45% among films), against a bar of 15% and 90% for predicting no change", "least_change_taken_as_resolved": "45%"}, "Tauc gap": {"bar": "missed, with an error in a change of 23%, against a bar of 9% and 39% for predicting no change", "least_change_taken_as_resolved": "26%"}, "mean bond length": {"bar": "missed, with an error in a change of 2.7% among films, against a bar of 2% and 22% for predicting no change", "least_change_taken_as_resolved": "4%"}, "mean coordination number": {"bar": "missed, with an error in a change of 13% (15% among films), against a bar of 10% and 69% for predicting no change", "least_change_taken_as_resolved": "17%"}}}, "atoms_in_the_cell": {"B": 2, "N": 46, "O": 10, "Si": 38}, "density_g_per_cm3": 2.984, "youngs_modulus_gpa": 246.618, "mean_coordination": 4.0, "mean_bond_length_angstrom": 1.715, "formation_energy_ev_per_atom": -1.33, "static_dielectric_constant": 7.794, "refractive_index": 1.967, "tauc_gap_ev": 4.659, "bulk_modulus_gpa": 173.653, "shear_modulus_gpa": 97.609, "electronic_dielectric_constant": 3.769, "hse06_gap_between_levels_at_gamma_ev": 4.32, "failures": [], "structure_from_the_learned_potential": {"cubic_cell_side_angstrom": 10.179, "positions_angstrom": {"B": [[6.831, 8.067, 9.867], [3.005, 5.276, 5.495]], "N": [[0.826, 7.034, 4.441], [1.493, 0.771, 2.598], [4.448, 4.736, 2.73], [2.121, 2.19, 9.224], [1.071, 3.322, 1.271], [9.779, 3.443, 6.265], [7.599, 7.857, 0.909], [9.898, 1.136, 10.056], [1.825, 5.49, 6.346], [5.026, 6.163, 8.197], [0.983, 8.698, 1.898], [5.929, 2.708, 4.057], [8.179, 1.965, 5.304], [10.065, 9.767, 4.633], [1.548, 8.568, 6.588], [2.679, 0.794, 5.708], [5.001, 1.452, 9.032], [2.051, 6.138, 2.185], [7.072, 9.842, 4.434], [9.902, 6.753, 7.516], [8.281, 7.338, 4.528], [3.712, 0.544, 0.853], [6.026, 5.306, 4.8], [9.66, 2.578, 3.008], [2.165, 10.028, 8.874], [7.753, 1.731, 8.008], [4.193, 9.044, 7.305], [5.538, 1.126, 6.222], [0.146, 0.849, 7.219], [5.971, 3.595, 6.96], [5.44, 8.358, 9.941], [3.06, 7.431, 8.886], [5.848, 9.685, 2.054], [5.798, 2.658, 1.237], [3.725, 3.973, 5.433], [3.462, 6.414, 4.637], [3.107, 4.659, 10.171], [7.419, 6.042, 6.905], [0.68, 4.435, 8.751], [8.769, 4.931, 4.397], [8.355, 2.949, 0.276], [7.044, 4.902, 1.737], [7.154, 0.427, 0.23], [5.648, 7.403, 3.027], [3.4, 8.48, 2.443], [9.54, 6.401, 2.126]], "O": [[0.76, 6.864, 10.025], [4.36, 6.486, 0.803], [8.418, 8.826, 6.604], [4.525, 9.384, 4.64], [6.499, 4.383, 9.254], [1.872, 2.965, 4.145], [8.657, 5.773, 9.861], [8.815, 9.938, 2.328], [1.998, 2.955, 6.899], [7.419, 7.97, 8.65]], "Si": [[8.306, 7.425, 7.423], [1.199, 2.443, 2.798], [0.779, 7.065, 1.433], [5.815, 3.683, 2.597], [6.682, 1.317, 4.889], [3.353, 1.05, 9.43], [2.518, 9.785, 1.8], [4.885, 8.08, 1.522], [3.386, 5.317, 1.561], [7.569, 5.883, 5.204], [5.403, 3.797, 5.361], [5.483, 0.993, 0.655], [9.006, 1.961, 6.811], [4.239, 10.176, 6.018], [2.678, 2.564, 5.516], [9.125, 3.258, 4.593], [8.263, 1.425, 9.612], [0.96, 6.993, 6.219], [6.92, 3.758, 0.477], [3.781, 6.012, 9.388], [2.569, 8.715, 7.943], [0.905, 1.006, 8.818], [6.002, 1.968, 7.687], [0.945, 4.149, 7.056], [7.517, 9.499, 1.468], [2.379, 7.187, 3.519], [8.105, 6.212, 1.214], [9.687, 2.567, 1.179], [4.93, 6.069, 3.787], [8.479, 9.006, 4.987], [5.753, 9.028, 3.66], [0.166, 9.85, 2.901], [1.754, 3.655, 9.898], [9.536, 6.374, 3.807], [1.042, 10.129, 5.974], [6.284, 5.064, 7.805], [10.068, 5.92, 9.041], [4.745, 7.893, 8.416]]}}, "structure_relaxed_by_dft": {"cubic_cell_side_angstrom": 10.175, "positions_angstrom": {"B": [[6.814, 8.073, 9.863], [3.001, 5.267, 5.487]], "N": [[0.831, 7.037, 4.433], [1.495, 0.78, 2.602], [4.445, 4.73, 2.73], [2.118, 2.181, 9.231], [1.07, 3.316, 1.275], [9.779, 3.435, 6.261], [7.604, 7.861, 0.894], [9.896, 1.137, 10.045], [1.821, 5.486, 6.339], [5.034, 6.152, 8.209], [0.975, 8.723, 1.857], [5.934, 2.713, 4.056], [8.173, 1.961, 5.302], [10.062, 9.765, 4.626], [1.545, 8.562, 6.577], [2.682, 0.796, 5.711], [5.003, 1.444, 9.028], [2.047, 6.147, 2.178], [7.061, 9.832, 4.447], [9.895, 6.751, 7.511], [8.284, 7.336, 4.527], [3.714, 0.529, 0.852], [6.031, 5.306, 4.798], [9.65, 2.577, 3.006], [2.18, 10.027, 8.846], [7.749, 1.726, 8.003], [4.199, 9.029, 7.292], [5.525, 1.136, 6.22], [0.145, 0.847, 7.212], [5.982, 3.596, 6.956], [5.425, 8.361, 9.947], [3.059, 7.414, 8.868], [5.843, 9.692, 2.058], [5.8, 2.655, 1.24], [3.729, 3.967, 5.433], [3.464, 6.403, 4.633], [3.108, 4.647, 10.172], [7.419, 6.036, 6.907], [0.678, 4.432, 8.753], [8.769, 4.927, 4.391], [8.355, 2.942, 0.278], [7.041, 4.903, 1.735], [7.154, 0.431, 0.234], [5.644, 7.407, 3.023], [3.386, 8.47, 2.453], [9.539, 6.402, 2.118]], "O": [[0.758, 6.865, 10.012], [4.345, 6.488, 0.813], [8.415, 8.826, 6.607], [4.522, 9.388, 4.636], [6.496, 4.35, 9.247], [1.859, 2.967, 4.162], [8.641, 5.773, 9.844], [8.799, 9.927, 2.342], [2.008, 2.96, 6.916], [7.369, 7.971, 8.628]], "Si": [[8.297, 7.422, 7.428], [1.191, 2.448, 2.808], [0.78, 7.078, 1.426], [5.812, 3.683, 2.594], [6.675, 1.317, 4.888], [3.356, 1.048, 9.425], [2.521, 9.786, 1.812], [4.866, 8.079, 1.518], [3.377, 5.311, 1.568], [7.573, 5.88, 5.205], [5.406, 3.796, 5.363], [5.485, 0.986, 0.675], [9.0, 1.955, 6.809], [4.238, 10.173, 6.02], [2.683, 2.562, 5.528], [9.119, 3.251, 4.589], [8.261, 1.421, 9.605], [0.954, 6.988, 6.212], [6.927, 3.756, 0.481], [3.774, 6.001, 9.385], [2.569, 8.7, 7.929], [0.909, 0.998, 8.808], [5.999, 1.973, 7.686], [0.944, 4.149, 7.055], [7.511, 9.495, 1.464], [2.387, 7.183, 3.522], [8.104, 6.216, 1.207], [9.683, 2.55, 1.177], [4.935, 6.065, 3.786], [8.477, 9.006, 4.988], [5.749, 9.029, 3.659], [0.166, 9.854, 2.892], [1.751, 3.649, 9.895], [9.537, 6.369, 3.8], [1.041, 10.122, 5.969], [6.287, 5.062, 7.808], [10.06, 5.919, 9.031], [4.755, 7.887, 8.412]]}}, "run_times": ["melt and quench on the learned potential PET-MAD-S 1.6, 6 runs (96 to 103 atoms): 3,073 to 3,373 s each on 4 vCPUs (Intel Xeon).", "r²SCAN+rVV10 relaxation in VASP, 6 runs (96 to 103 atoms): 195 to 300 s each on 16 vCPUs (AMD EPYC, Intel Xeon).", "r²SCAN response to a field in VASP, 4 runs (96 to 103 atoms): 607 to 1,032 s each on 16 vCPUs (AMD EPYC).", "r²SCAN+rVV10 force constants in VASP, 4 runs (96 to 103 atoms): 347 to 510 s each on 16 vCPUs (AMD EPYC, Intel Xeon).", "r²SCAN+rVV10 elastic constants in VASP, 6 runs (96 to 103 atoms): 459 to 872 s each on 16 vCPUs (AMD EPYC, Intel Xeon).", "HSE06 levels in VASP, 4 runs (96 to 103 atoms): 91 to 118 s each on 16 vCPUs (AMD EPYC, Intel Xeon).", "r²SCAN optical spectrum in VASP, 4 runs (96 to 103 atoms): 324 to 486 s each on 16 vCPUs (AMD EPYC, Intel Xeon)."]}